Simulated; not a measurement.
{"subject": "Diffusion of one N adatom on Rh(111)", "series": ["Adatoms on Rh(111), in which the adatom changes", "N adatoms on metals' close-packed faces, in which the substrate's metal changes"], "substrate": "The cell has Rh₆₄ and one adatom, in 10.69 × 10.69 Å at 60°, and is 22.1 Å high. It was cut from the fcc crystal (a = 3.780 Å in PBEsol), with close-packed rows along x, and its lowest 32 atoms are held. The clean slab was relaxed in each semilocal method, also from one random shake, which found nothing lower by over 0.02 eV. No other reconstruction was tried, whatever the real face does.", "method": {"PBEsol": "Plane-wave PAW in the DFT code, with a cutoff of 510 eV (the middle of a smooth one), 3 × 3 k-points centred on Γ, Gaussian smearing of 0.15 eV extrapolated to zero, and a dipole correction. Sites and saddles were run without spin, unless a test of each found a lower magnetic state. Each site and saddle is converged to 0.03 eV/Å on DFT's own forces, and each saddle's DFT curvature along its path is negative or nearly zero, unless a doubt says otherwise. Forces had an SCF tolerance of 1e-6 eV an atom, which is looser than the default. Each energy had the default, and the program's search for lower electronic states. In a magnetic slab that search keeps the order of the slab's moments.", "r²SCAN+rVV10": "Converged in the same way at its own lattice constant (+0.2%), with a cutoff of 510 eV. Its points began at PBEsol's, and it had no search of its own for other sites or paths.", "RPBE": "Converged in the same way at its own lattice constant (+1.9%), with a cutoff of 510 eV. Its points began at PBEsol's, and it had no search of its own for other sites or paths.", "search": "The learned potential PET-MAD-S v1.6.0, corrected to this case's 9 PBEsol points, proposed the structures. From 6 unlike places it found 3 sites and traced 2 paths between sites. Exchange with the surface's atoms isn't covered. Every energy here is DFT's, but which sites a saddle joins, and the stability of each point in other directions, rest on that corrected potential.", "left_out": "The energies have no zero-point or thermal part, and no spin–orbit coupling. The cell is neutral, and the surface has no defects but those named."}, "known_errors": ["Against 87 measured barriers on flat faces, mostly of metals, r²SCAN+rVV10's median error is 26% (0.08 eV), more often too high than too low, which misses our mark of 20%. Between cases that share an adatom or a substrate and differ by over 0.1 eV, it has the right order in 169 of 186 pairs, with a mean error of 47% of the mean difference. The measurements have errors too, and those of different laboratories sometimes differ severalfold. On the 67 that all three have, the median errors are 25% in r²SCAN+rVV10, 26% in PBEsol and 19% in RPBE.", "Against 26 measured adsorption energies of metal atoms, nearly all on metals, r²SCAN+rVV10's median error is 26% (0.53 eV; always guessing the measured median gives 15%), and it binds too strongly in 21. That misses our mark of 10%.", "A harder search from other starts, begun on another potential, was made for 24 random cases of this sort. It changed none of 31 barriers by over 0.03 eV, and 2 more had a value in only one of the searches. Rearranged structures are only met by chance, and it met one over 0.1 eV below the usual search's lowest in 1 of those cases. In one its lowest site was 1.6 eV (20%) higher.", "In 15 random cases on flat metals, two more layers with a finer k-mesh and more vacuum changed barriers by a mean of 0.01 eV (2% of their mean size) and at most 0.03 eV, and adsorption energies by a mean of 0.04 eV (1% or less of their mean size) and at most 0.14 eV. In 1 case the larger cell gave no barrier. In one more the two cells' lowest sites were unlike structures, 2.8 eV apart.", "In 11 random cases on flat metals, a wider cell changed barriers by a mean of 0.01 eV (3% of their mean size) and at most 0.07 eV, and adsorption energies by a mean of 0.04 eV (1% of their mean size) and at most 0.11 eV. In one more the two cells' lowest sites were unlike structures, 1.1 eV apart."], "meanings": "An adsorption energy is from the clean slab and the free atom, and is negative where the atom binds. A barrier for hopping is the highest saddle on the lowest route that was found from the adatom's lowest site to a copy of it, less that site's energy. A structure counts as rearranged, and not as a site, if an atom of the slab has left its place, or if the adatom lies over 2 Å below where it would touch the slab from above (by covalent radii).", "doubts": ["Some of these results are doubtful; see the notes after them."], "energies_eV": {"barrier for hopping, in the easiest direction": {"PBEsol": 0.764, "r²SCAN+rVV10": 0.755, "RPBE": 0.674}, "adsorption energy": {"PBEsol": -6.089, "r²SCAN+rVV10": -5.338, "RPBE": -5.176}}, "agreement_between_methods": ["The barrier for hopping spans 0.090 eV among these 3 methods, or 12% of their mean size.", "The adsorption energy spans 0.913 eV among these 3 methods, or 16% of their mean size.", "They agree on the sign of each energy that more than one of them gives."], "rates_per_second": {"about": "At 25, 100, 250 and 400 °C, for crossing one copy of that saddle from the site that its barrier counts from, by transition-state theory with no tunnelling or recrossing. Every method takes PBEsol's prefactors, which treat the adatom alone, on a held slab, as a quantum harmonic oscillator. The prefactors haven't been checked against measurements, and an error of 0.1 eV in a barrier changes a rate 49-fold at 25 °C and 5.6-fold at 400 °C.", "hopping, in the easiest direction": {"prefactor": "1.2e13, 1.2e13, 1.1e13, 1.1e13 (from vibrations of 14.6, 14.6 and 16.1 THz at the site, and 17.3 and 17.9 THz across the saddle)", "PBEsol": "1.4e0, 5.5e2, 4.9e5, 2.1e7", "r²SCAN+rVV10": "2.0e0, 7.3e2, 6.0e5, 2.5e7", "RPBE": "4.8e1, 9.1e3, 3.6e6, 1.0e8", "fastest_over_slowest": "33, 16, 7.4, 4.7"}}, "routes_in_PBEsol": {"barrier for hopping, in the easiest direction": "Routes of this height span the whole plane. On the corrected potential one of them has 2 moves, of 1.5 and 1.5 Å, and advances by (1.3, 2.3) Å."}, "sites_and_saddles_in_PBEsol": {"lowest site": {"place": "an hcp hollow (above an atom of the second layer)", "nearest_neighbours_A": "3 Rh at 1.88", "height_over_the_clean_slab's_outermost_atom_A": 1.06, "most_displaced_atom_of_the_slab": "Rh, by 0.10 Å", "adatom's_Bader_charge_e": -0.68, "adatom's_Hirshfeld_moment_muB": 0.0, "change_in_the_work_function_eV": 0.07, "atoms_around_the_adatom_A": "N 0.00 0.00 0.00; Rh 1.39 0.80 -0.98; Rh -1.39 0.80 -0.98; Rh 0.00 -1.61 -0.98; Rh 0.00 0.00 -3.23; Rh 0.00 3.15 -1.06; Rh 2.73 -1.58 -1.06; Rh -2.73 -1.58 -1.06; Rh 1.33 -2.30 -3.20; Rh -1.33 2.31 -3.20; Rh -1.33 -2.30 -3.20; Rh -2.66 0.00 -3.20; Rh 1.33 2.31 -3.20; Rh 2.66 0.00 -3.20"}, "saddle of the hop": {"energy_over_the_lowest_site_eV": 0.764, "place": "a bridge", "nearest_neighbours_A": "2 Rh at 1.81", "height_over_the_clean_slab's_outermost_atom_A": 1.26, "most_displaced_atom_of_the_slab": "Rh, by 0.13 Å", "adatom's_Bader_charge_e": -0.62, "adatom's_Hirshfeld_moment_muB": 0.0, "change_in_the_work_function_eV": 0.1, "adatom's_rough_share_of_the_motion_along_the_path": 0.92, "atoms_around_the_adatom_A": "N 0.00 0.00 0.00; Rh -1.40 -0.01 -1.15; Rh 1.40 -0.01 -1.15; Rh 0.00 2.31 -1.22; Rh 0.00 -2.39 -1.24; Rh 0.00 -0.82 -3.42; Rh -2.71 2.31 -1.26; Rh 2.71 2.31 -1.26; Rh -2.69 -2.37 -1.26; Rh 2.69 -2.37 -1.26; Rh -1.33 1.49 -3.39; Rh 1.33 1.49 -3.39"}, "other site 1": {"energy_over_the_lowest_site_eV": 0.167, "place": "an fcc hollow (above no atom of the second layer)", "nearest_neighbours_A": "2 Rh at 1.88, 1 Rh at 1.89", "height_over_the_clean_slab's_outermost_atom_A": 1.14, "most_displaced_atom_of_the_slab": "Rh, by 0.14 Å", "adatom's_Bader_charge_e": -0.67, "adatom's_Hirshfeld_moment_muB": 0.0, "change_in_the_work_function_eV": 0.09, "atoms_around_the_adatom_A": "N 0.00 0.00 0.00; Rh 1.38 -0.80 -1.01; Rh -1.38 -0.79 -1.01; Rh 0.00 1.59 -1.01; Rh 2.73 1.58 -1.15; Rh 0.00 -3.15 -1.15; Rh -2.73 1.58 -1.15; Rh 1.34 0.77 -3.29; Rh 0.00 -1.54 -3.29; Rh -1.34 0.77 -3.29"}}, "clean_surface": {"work_function_eV": {"PBEsol": 5.29, "r²SCAN+rVV10": 5.21, "RPBE": 4.95}, "top_layer's_d_band_centre_from_the_Fermi_level_eV": {"PBEsol": {"Rh": -1.87}}, "largest_Hirshfeld_moment_of_an_atom_muB": {"PBEsol": 0.0, "r²SCAN+rVV10": 0.5, "RPBE": 0.0}}, "free_atom": {"moment_muB": {"PBEsol": 3.0, "r²SCAN+rVV10": 3.0, "RPBE": 3.0}}, "notes_on_the_results": {"doubts": ["The clean slab is magnetic in r²SCAN+rVV10 (up to 0.50 μB on an atom), but not in PBEsol and RPBE. That magnetism may be an error of the functional, which its values then carry."]}, "run_times": ["r²SCAN+rVV10 relaxation of a bulk metal in the DFT code (1 atoms): 9 s on 8 vCPUs (AMD EPYC).", "r²SCAN+rVV10 relaxation of a clean slab (64 atoms): 1,197 s on 16 vCPUs (AMD EPYC).", "PBEsol relaxation of a bulk metal in the DFT code (1 atoms): 8 s on 8 vCPUs (AMD EPYC).", "PBEsol relaxation of a clean slab, 2 runs (64 atoms): 31 to 162 s each on 16 vCPUs (AMD EPYC).", "search for sites and paths on the learned potential PET-MAD-S v1.6.0 (65 atoms): 106 s on 8 vCPUs (AMD EPYC).", "PBEsol single points that steer the search in the DFT code (65 atoms): 244 s on 16 vCPUs (AMD EPYC 9755).", "search for sites and paths on the learned potential PET-MAD-S v1.6.0, corrected to the DFT points so far, 2 runs (65 atoms): 125 to 152 s each on 8 vCPUs (AMD EPYC).", "PBEsol points that settle a minimum, and its search for lower states, in the DFT code, 2 runs (65 atoms): 301 to 343 s each on 16 vCPUs (Intel Xeon).", "PBEsol points that settle a saddle, and its search for lower states, in the DFT code (65 atoms): 650 s on 16 vCPUs (Intel Xeon).", "PBEsol single point of a clean slab, with the search for lower states, in the DFT code (64 atoms): 205 s on 16 vCPUs (AMD EPYC).", "PBEsol states of a free atom in the DFT code (1 atoms): 15 s on 8 vCPUs (AMD EPYC).", "PBEsol single points for the adatom's vibrations in the DFT code, 2 runs (65 atoms): 172 to 228 s each on 16 vCPUs (AMD EPYC, Intel Xeon 6975P-C).", "r²SCAN+rVV10 single point of a clean slab, with the search for lower states, in the DFT code (64 atoms): 335 s on 16 vCPUs (AMD EPYC).", "r²SCAN+rVV10 states of a free atom in the DFT code (1 atoms): 41 s on 8 vCPUs (AMD EPYC).", "r²SCAN+rVV10 points that settle a minimum, and its search for lower states, in the DFT code, 2 runs (65 atoms): 470 to 513 s each on 16 vCPUs (AMD EPYC).", "r²SCAN+rVV10 points that settle a saddle, and its search for lower states, in the DFT code (65 atoms): 500 s on 16 vCPUs (AMD EPYC).", "RPBE relaxation of a bulk metal in the DFT code (1 atoms): 8 s on 8 vCPUs (AMD EPYC).", "RPBE relaxation of a clean slab, 2 runs (64 atoms): 42 to 255 s each on 16 vCPUs (AMD EPYC).", "RPBE single point of a clean slab, with the search for lower states, in the DFT code (64 atoms): 245 s on 16 vCPUs (AMD EPYC).", "RPBE states of a free atom in the DFT code (1 atoms): 16 s on 8 vCPUs (AMD EPYC).", "RPBE points that settle a minimum, and its search for lower states, in the DFT code, 2 runs (65 atoms): 311 to 359 s each on 16 vCPUs (AMD EPYC).", "RPBE points that settle a saddle, and its search for lower states, in the DFT code (65 atoms): 473 s on 16 vCPUs (AMD EPYC)."]}